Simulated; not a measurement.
{"formula": "Ba4La2Cu6O13", "space_group": "Fmmm", "property": "refractive index and optical absorption", "method": {"name": "r²SCAN by independent particles, moved to HSE06's gap, without excitons, local fields, phonons or spin–orbit coupling", "program": "dft", "known_error": "We have no test on magnets, and in our tests on 54 other crystals with direct gaps over 1.2 eV, it missed the refractive index measured below the gap by 3% on average."}, "notes": ["The onsets share the error of HSE06's gap. In our tests on nine magnetic oxides of copper, HSE06's gap was always wider than the measured one, by 1.4 eV on average.", "Coordinates of k are in the reciprocal axes of the conventional cell.", "The remaining notes are on the crystal's structure and ground state.", "r²SCAN binds monovalent Cu in oxides too weakly against divalent Cu and the metal, by about 0.1 eV for each Cu atom in our test against measurement. So it makes Cu₂O unstable against CuO and Cu, though the real one is stable.", "r²SCAN can choose the wrong magnetic order, or give one to a crystal that really has none."], "caution": "Some of these results are doubtful; see the notes after them.", "values": {"refractive_index_at_long_wavelengths": 2.43, "electronic_permittivity": 5.93, "refractive_index_at_589_nm": 2.77, "refractive_index_at_589_nm_by_polarisation": {"along a": 2.62, "along b": 3.29, "along c": 2.31}, "birefringence_at_long_wavelengths": 0.597, "birefringence_at_589_nm": 0.977, "abbe_number": null, "onset_of_direct_absorption_at_1_per_μm_eV": 2.53, "onset_above_band_gap_eV": 0.08, "onset_of_direct_absorption_at_10_per_μm_eV": 2.87, "direct_absorption_at_589_nm_per_μm": 0, "efficiency_of_an_ideal_solar_cell_0.5_μm_thick_by_direct_absorption_percent": 11.8}, "structure": {"cell": {"a": 7.784, "b": 7.907, "c": 23.762}, "sites": [["Ba", "16n", 0.2431, 0, 0.0936], ["La", "8d", 0.25, 0, 0.25], ["Cu", "8h", 0, 0.2375, 0], ["Cu", "16m", 0, 0.2484, 0.3249], ["O", "4a", 0, 0, 0], ["O", "8i", 0, 0, 0.182], ["O", "8i", 0, 0, 0.3156], ["O", "16j", 0.25, 0.25, 0.1834], ["O", "16m", 0, 0.229, 0.4248]], "relaxed_in": "r²SCAN", "starting_structure": "a calculated one from the Materials Project"}, "ground_state": {"method": "r²SCAN", "program": "dft", "energy_above_hull_meV_per_atom": 2, "magnetic_order": "antiferromagnetic"}, "notes_on_the_results": {"notes": ["Every transition is moved up by 1.82 eV, which makes the least direct gap 2.47 eV, as in HSE06. The band gap in HSE06 is 2.45 eV, and without phonons nothing is absorbed between the two.", "The transition across r²SCAN's least direct gap, at the zone-boundary point k = (1, 0, 0), is weak: its Kane energy 2|p|²/m is 0.01 eV, as a mean over polarisations (0.00 along a, 0.00 along b and 0.03 along c). No transition at that point up to 3.0 eV higher has a mean Kane energy of 1 eV.", "Some polarisation reaches 1 per μm at 2.50 eV, and at 2.58 eV all of them do, a spread of 0.08 eV. By axis, it is first reached at 2.57 eV along a, 2.58 eV along b and 2.50 eV along c.", "Up to 9 eV, the mean ε₂, smoothed, has peaks of 14 at 3.1 eV, 3.0 at 6.0 eV and 2.8 at 6.9 eV.", "The mean index rises by 0.5700 from 656 to 486 nm, for an Abbe number of 3.1, which doesn't count, since the crystal absorbs at or near those wavelengths.", "Sunlight (AM1.5G) offers 6.8 mA/cm² above the band gap of 2.45 eV, of which a film 500 nm thick on a mirror, with no reflection at its front, absorbs 6.0. With only the radiative loss of a perfect absorber with that gap, a film's efficiency would be 11.8%. That is as uncertain as the absorption near the edge.", "The shift exceeds the gap that it corrects, so the strength of the absorption near the edge is uncertain. Where that absorption is strong, the index is uncertain too, even at long wavelengths. In a magnet one shift for all transitions is crude, and those within an ion's own shell, which colour many such crystals, are missing. r²SCAN misplaces the f levels of La, so the transitions from or to them are unreliable.", "The remaining notes are on the crystal's structure and ground state.", "Without a U, the gap in r²SCAN of a compound with moments on an open d shell can be several times too narrow."]}, "run_times": {"this_property": ["HSE06 single point with band energies (25 atoms, 25 k-points, bands at 9 k-points, spin-polarised): 4.0 min on 16 vCPUs (AMD EPYC).", "r²SCAN single point with independent-particle optics, 2 runs (25 atoms, 100 k-points, spin-polarised): 2.5 min (1 k-point for the optics, 77 empty bands) and 44 min (122 empty bands) on 16 vCPUs (AMD EPYC).", "Together these used 13 vCPU-hours."]}}